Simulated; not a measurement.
{"formula": "CrGeSbO6", "space_group": "P4_2nm", "property": "Mössbauer parameters", "of": {"nucleus": "121Sb"}, "method": {"name": "r²SCAN", "program": "dft", "known_error": "In our tests its isomer shifts missed 16 measured ones by 0.5 mm/s on average, and its quadrupole couplings missed 83 measured ones of various elements, three of them Sb's, by 10% in the median."}, "notes": ["Those differ slightly, which adds to the error of any difference between the runs, and can by itself fail a check.", "The parameters are for atoms at rest. Velocities are for the γ ray of 37.13 keV. They are calculated without the U, on the structure and in the magnetic order that r²SCAN+U gave. The coupling is eQVzz, for the ground level's tabulated quadrupole moment Q of −543 mb (Stone, IAEA, INDC(NDS)-0833, 2021).", "The hyperfine field rests on the calculated magnetic order, leaves out its orbital and dipolar parts, and isn't given as a value. At Sb in Pd₂MnSb it was 15% too large (Phys. Rev. C 13, OSTI 7362589).", "The isomer shift is against InSb, from the density at the nucleus by a straight line that is fitted to the measured shifts of 16 sites. In our tests that line put InSb itself at +0.47 mm/s, and not at zero. How well it ranks similar crystals hasn't been tested.", "Spin–orbit coupling is left out, which can move the gradients at and beside Sb. In our tests it moved some heavy elements' by next to nothing, and Bi's in Bi₂Se₃ by over half.", "The gradients are those of the magnetic state, whose order, uneven filling of the orbitals or slight distortion can give a site a gradient or an asymmetry that the structure's symmetry forbids.", "The remaining notes are on the crystal's structure and ground state.", "In our tests on oxides, the gap in r²SCAN with a U missed measured ones by 0.5 eV on average, and was about as often too wide as too narrow.", "r²SCAN+U can choose the wrong magnetic order, or give one to a crystal that really has none."], "structure": {"cell": {"a": 4.536, "c": 8.993}, "sites": [["Cr", "2a", 0, 0, 0], ["Ge", "2a", 0, 0, 0.3327], ["Sb", "2a", 0, 0, 0.6668], ["O", "4c", 0.19, 0.19, 0.1725], ["O", "4c", 0.1914, 0.1914, 0.494], ["O", "4c", 0.2018, 0.2018, 0.8328]], "relaxed_in": "r²SCAN+U (U = 1 eV on Cr)", "starting_structure": "a calculated one from the Materials Project"}, "values": {"sites": {"Sb": {"isomer_shift_mm_per_s": 8.15, "quadrupole_coupling_mm_per_s": 2.23, "Vzz_1e21_V_per_m2": -5.1, "asymmetry": 0.11, "Vzz_axis": "along c", "contact_hyperfine_field_T": null}}}, "ground_state": {"method": "r²SCAN+U", "program": "dft", "energy_above_hull_meV_per_atom": 0, "magnetic_order": "antiferromagnetic"}, "notes_on_the_results": {"notes": ["At Sb the calculation gives a contact hyperfine field of size 16.4 T.", "By Löwdin's projections, Sb's valence shell holds 0.99 s and 1.74 p electrons, of which the p orbital along the axis of Vzz holds 0.58 electrons, and the two across it 0.58 each on average. These counts move charge from anions to cations, so they compare only between sites with like neighbours, and to about 0.03 electron. In our tests an imbalance of under 0.2 electron followed the gradient poorly. In a few test crystals an s electron was worth about −19 mm/s of shift, and a p electron +1."]}, "run_times": {"this_property": ["r²SCAN single point, 2 runs (36 atoms, spin-polarised): 24 s (24 k-points) and 47 s (108 k-points) on 16 vCPUs (AMD EPYC).", "r²SCAN single point with electric field gradients (36 atoms, 108 k-points, spin-polarised): 44 s on 16 vCPUs (AMD EPYC).", "r²SCAN single point (36 atoms, 108 k-points, spin-polarised): 68 s on 16 vCPUs (AMD EPYC).", "Together these used 49 vCPU-minutes."]}}